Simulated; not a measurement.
{"formula": "K2ThBr6", "space_group": "P2_1/c", "property": "effective masses", "method": {"name": "r²SCAN+rVV10 without spin–orbit coupling or phonons, as the bare bands' conductivity masses, averaged over each edge's carriers at 300 K", "program": "The DFT code and BoltzTraP2 26.3.1"}, "notes": ["A carrier's mass is the harmonic mean over directions.", "The distance to the next band is the least at one k-point, among the states within 0.1 eV of the edge.", "A density-of-states mass gives the effective density of states at 300 K, and can lie under the conductivity mass where a band isn't parabolic.", "Values are capped at 50 mₑ. A heavier mass is only rough, and the interpolation's noise can make it far too light.", "In reality an actinide's 5f bands are much changed by spin–orbit coupling and by correlation, which are left out, so the figures for any edge that is made of them are only a rough guide.", "Coordinates of k are in the reciprocal axes of the conventional cell.", "The remaining notes are on the crystal's structure and ground state.", "The gap of a halide in r²SCAN+rVV10 is typically 25 to 35% too narrow, by our tests.", "With spin–orbit coupling a gap in r²SCAN+rVV10 is usually too narrow, so it needn't be nearer the real one than the gap without."], "caution": "Some of these results are doubtful; see the notes after them.", "values": {"electron_mass_mₑ": "over 50", "electron_masses_by_direction_mₑ": {"at 11° from c": "over 50", "across that direction": "over 50"}, "electron_density_of_states_mass_mₑ": 26, "effective_density_of_conduction_states_at_300_K_per_cm3": 3.4e+21, "conduction_bottom_at": "Γ", "distance_to_the_next_conduction_band_eV": 0.0, "hole_mass_mₑ": 7.2, "hole_masses_by_direction_mₑ": {"at 11° from the normal to the ab plane": 3.0, "along b": 19, "at 11° from a": 32}, "hole_density_of_states_mass_mₑ": 14, "effective_density_of_valence_states_at_300_K_per_cm3": 1.3e+21, "valence_top_at": "near k = (0.5, 0.28, 0)", "distance_to_the_next_valence_band_eV": 0.0}, "structure": {"cell": {"a": 7.381, "b": 8.23, "c": 12.637, "beta": 123.52}, "sites": [["K", "4e", 0.283, 0.0926, 0.7487], ["Th", "2a", 0, 0, 0], ["Br", "4e", 0.1511, 0.0272, 0.2596], ["Br", "4e", 0.2273, 0.7013, 0.051], ["Br", "4e", 0.3709, 0.1796, 0.0525]], "relaxed_in": "r²SCAN+rVV10", "starting_structure": "a calculated one from the Alexandria database"}, "ground_state": {"method": "r²SCAN+rVV10", "program": "dft", "energy_above_hull_meV_per_atom": 0, "magnetic_order": "none"}, "notes_on_the_results": {"notes": ["Electrons, whose edge lies at Γ: 150 mₑ at 11° from c and 200 across that direction, with a harmonic mean of 180. Their density-of-states mass, with all bands and valleys, is 26.5 mₑ. At the edge's own wavevector, the next band lies 0.04 eV higher. Among the states within 0.1 eV of the edge, that vertical distance falls to zero.", "HSE06 puts the conduction bottom at zone-boundary point k = (0.5, 0, 0), so the electrons' masses may differ from these.", "HSE06 puts the valence top at zone-boundary point k = (0.5, 0, 0), so the holes' masses may differ from these.", "With spin–orbit coupling the conduction bottom is at a point near k = (0.33, 0, 0), so the electrons' masses may differ from these.", "The remaining notes are on the crystal's structure and ground state.", "The crystal's relaxation moved far from the starting structure."], "on_the_method": {"known_error": "We have no test on bands as narrow as its electrons' and holes', whose masses depend strongly on the functional, and whose real carriers often hop as small polarons."}}, "run_times": {"this_property": ["r²SCAN+rVV10 single point with band energies, 6 runs (18 atoms, 18 k-points): from 9 s (bands at 32 k-points) to 73 s (bands at 320 k-points) on 16 vCPUs, summing to 3.3 min.", "r²SCAN+rVV10 single point with band energies (18 atoms, 18 k-points, bands at 2 k-points): 15 s on 4 vCPUs (Intel Xeon).", "BoltzTraP2, band interpolation and Boltzmann transport (18 atoms, 30 bands, 537 irreducible k-points): 19 s on 4 vCPUs (AMD EPYC).", "Together these used 55 vCPU-minutes."]}}